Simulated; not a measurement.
{"conductor": "ZrN (rock salt)", "space_group": "Fm-3m (225)", "shape": "a free-standing wire along [110]", "atoms_in_the_bare_cut's_repeat": "Zr4N4", "nominal_diameter_nm_at_r²SCAN's_lattice": 0.61, "series": ["The wires of ZrN (rock salt) along [110]"], "about": "The ballistic conductance counts the channels that are open along the current, with the atoms at rest. It's the most that this perfect periodic structure could pass, with ideal contacts, and isn't a resistivity: a real line conducts far less once it's longer than a mean free path, and roughness can scatter its surface's states most.", "method": "Plane-wave PAW DFT in VASP, in r²SCAN, PBEsol and RPBE, at 450 eV, with the datasets N and Zr_sv, about 11 Å of vacuum and no dipole correction. The structure is r²SCAN's, and in PBEsol and RPBE it's scaled evenly to that method's own bulk volume, without being relaxed again. The self-consistent run, which gives the work function, has a Gaussian smearing of 0.06 eV, and k-points that span 60 Å or more. In its fixed potential we took the bands and their slopes at 92 k-points in r²SCAN, on a mesh that is 10 times as fine near the Fermi level. Our own script then continued each level linearly across its cell of that mesh, found the chemical potential at 300 K, and averaged the number of open channels over the electrons' energies. The bulk's values are calculated likewise, along the same direction. The nominal diameter and cross-section are those of a cylinder that holds the conductor's atoms at the bulk's mean volume for an atom. The excess energy is at 0 K, over as much of the bulk crystal as its atoms make. 1 fΩ m² is 10⁻¹⁵ Ω m², and one quantum is 77.5 µS.", "structure_found_by": "Of the round cuts of about this diameter through the crystal, we took the one that breaks the fewest bonds for its girth and keeps near the formula, by a count of bonds and not by DFT. It keeps r²SCAN's bulk lattice along its axis, in the shortest repeat. PBEsol relaxed all its atoms, both as cut and from a shaken start with no symmetry. The shaken one ended no lower, to within 5 meV, so r²SCAN then relaxed the other. Longer repeats and other packings weren't searched, so it needn't be the lowest form, and a real wire might reconstruct or break up. r²SCAN's relaxation has 0.1 eV of smearing, and k-points that span 80 Å or more. With those it also tried a start with parallel moments and one with mixed signs. The cell is 0.418 eV lower with moments, so it was relaxed again with them, and the other methods start from those. Each method's final run also started from larger moments, whose state is taken, with no further relaxation, if it's over 3 meV lower. r²SCAN was also searched again with its final run's settings, from parallel and mixed moments, and the lowest settled state is taken if it's over 3 meV lower, in that method alone and with no further relaxation. Another magnetic order may be lower still.", "tests": "Our sums gave free electrons' exact conductance within 1% in one, two and three dimensions, but they can miscount at a node or a small gap, usually upwards, unless the mesh there is very fine. Several metals' bulk conductances are within about 1% of those that a second code, our DFT code, gave by another method, and CoSi's and CuAl2's within 3%. A finer mesh moved most tested bulks' by at most about 1%. In six wires, of Cu, Ru, Mo, NiAl, CoSi and NbAs, a cutoff of 600 eV, 5 Å more vacuum or denser k-points in the self-consistent run moved r²SCAN's conductance by at most 1.3%, its excess energy by 0.2% and its work function by 0.09 eV (2%). Two other settings matter more. ", "lab_check": "The conductance hasn't been checked against measurements. The work functions missed our check, on 24 clean faces of ten elements, in films of 1.5 nm or more, against Derry, Kern and Worth's recommended values (as arXiv:1902.07811 quotes them). On average r²SCAN's were 0.28 eV (5.9%) off, PBEsol's 0.20 eV (4.2%) and RPBE's 0.41 eV (8.7%), mostly too low, where our mark was 5%. Their changes between faces were 38 to 43% off, against a mark of 35%, though about 89% had the right sign.", "doubts": ["Some of these results are doubtful; see the notes after them."], "results": {"r²SCAN": {"ballistic_conductance_along": {"[110]": {"in_quanta_of_2e2_over_h": 1.21, "per_area_of_the_cross_section_per_fOhm_m2": 0.317, "the_bulk's_per_fOhm_m2": 1.13, "over_the_bulk's": 0.281, "quanta_with_the_chemical_potential_shifted_by_eV": {"-0.2": 2.91, "-0.1": 2.75, "+0.1": 1.02, "+0.2": 1.53}, "percent_in_the_up_spin": 50, "conductivity_over_the_bulk's_if_all_states_had_one_lifetime": 0.0911}}, "density_of_states_at_the_chemical_potential_per_eV_and_atom_of_the_conductor": 0.239, "the_bulk's_density_of_states": 0.323, "work_function_eV": 3.18, "excess_energy_eV_per_atom": 1.191, "excess_energy_per_nominal_surface_J_m2": 2.44, "moments_in_the_atoms'_spheres_muB": {"least": -0.41, "most": 0.41, "sum": 0.0}}, "PBEsol": {"lengths_scaled_by": 0.9931, "ballistic_conductance_along": {"[110]": {"in_quanta_of_2e2_over_h": 0.145, "per_area_of_the_cross_section_per_fOhm_m2": 0.0382, "the_bulk's_per_fOhm_m2": 1.14, "over_the_bulk's": 0.0334, "quanta_with_the_chemical_potential_shifted_by_eV": {"-0.2": 2.93, "-0.1": 1.3, "+0.1": 1.42, "+0.2": 3.66}, "conductivity_over_the_bulk's_if_all_states_had_one_lifetime": 0.0053}}, "gap_eV": 0.16, "density_of_states_at_the_chemical_potential_per_eV_and_atom_of_the_conductor": 0.0802, "the_bulk's_density_of_states": 0.324, "work_function_eV": 3.27, "excess_energy_eV_per_atom": 1.268, "excess_energy_per_nominal_surface_J_m2": 2.63, "moments_in_the_atoms'_spheres_muB": {"least": -0.33, "most": 0.33, "sum": 0.0}}, "RPBE": {"lengths_scaled_by": 1.0071, "ballistic_conductance_along": {"[110]": {"in_quanta_of_2e2_over_h": 0.386, "per_area_of_the_cross_section_per_fOhm_m2": 0.0993, "the_bulk's_per_fOhm_m2": 1.11, "over_the_bulk's": 0.0892, "quanta_with_the_chemical_potential_shifted_by_eV": {"-0.2": 2.92, "-0.1": 2.21, "+0.1": 1.05, "+0.2": 2.96}, "percent_in_the_up_spin": 50, "conductivity_over_the_bulk's_if_all_states_had_one_lifetime": 0.0179}}, "gap_eV": 0.1, "density_of_states_at_the_chemical_potential_per_eV_and_atom_of_the_conductor": 0.154, "the_bulk's_density_of_states": 0.344, "work_function_eV": 3.15, "excess_energy_eV_per_atom": 0.999, "excess_energy_per_nominal_surface_J_m2": 2.02, "moments_in_the_atoms'_spheres_muB": {"least": -0.37, "most": 0.37, "sum": 0.0}}, "PBEsol+SOC": {"no_result": "It's magnetic in PBEsol, and we added spin–orbit coupling only where there are no moments."}}, "agreement_on_the_conductance_per_area": {"[110]": {"range_across_methods_as_percent_of_their_mean": 184, "it_is": "below the bulk's in every method"}}, "inside_the_wire": {"about": "In r²SCAN. The shares of the conductance along [110] weigh each state by its projections on the atoms' spheres, which favour d orbitals.", "a_bond_joins_atoms_of_the_ideal_cut_within_A": 2.75, "percent_of_the_bulk's_bonds_lost": 33, "mean_change_in_a_bond's_length_percent": -4.5, "widest_distance_across_between_nuclei_A": 5.1, "percent_of_atoms_that_lost_a_bond": 100, "percent_of_the_conductance_on_those": 100}, "structure_in_r²SCAN": {"repeat_A": [[3.2402, 0.0, 0.0]], "currents'_directions": {"[110]": [1.0, 0.0, 0.0]}, "atoms_A": [["N", 1.62, 2.668, 7.154], ["Zr", 0.0, 3.707, 5.794], ["Zr", 1.62, 4.493, 8.409], ["N", 0.0, 5.532, 7.049], ["Zr", 0.0, 1.92, 8.432], ["N", 1.62, 4.586, 4.763], ["N", 0.0, 3.614, 9.439], ["Zr", 1.62, 6.28, 5.771]], "their_moments_muB": [0.0, 0.03, -0.03, 0.0, 0.41, 0.02, -0.02, -0.41]}, "notes_on_the_results": {"doubts": ["It has moments in r²SCAN, unlike the bulk in these runs. r²SCAN tends to overestimate a metal's moments, so they may be too large or spurious.", "In r²SCAN the conductance changes by over half within 0.1 eV of the chemical potential, so a small error in the levels would move it much.", "In PBEsol and RPBE it has a gap, so only thermal carriers conduct, and their number is very unsure, as these functionals usually underestimate gaps. The work function is then counted from within that gap."]}, "run_times": ["r²SCAN relaxation of a bulk crystal, in VASP, 2 runs (2 atoms): 19 to 39 s each on 16 vCPUs (AMD EPYC, Intel Xeon).", "r²SCAN bands of a bulk crystal, in VASP (2 atoms): 324 s on 16 vCPUs (Intel Xeon).", "PBEsol relaxation of a bulk crystal, in VASP, 2 runs (2 atoms): 15 to 22 s each on 16 vCPUs (AMD EPYC).", "PBEsol bands of a bulk crystal, in VASP (2 atoms): 155 s on 16 vCPUs (AMD EPYC).", "RPBE relaxation of a bulk crystal, in VASP, 2 runs (2 atoms): 8 to 14 s each on 16 vCPUs (AMD EPYC, Intel Xeon).", "RPBE bands of a bulk crystal, in VASP (2 atoms): 183 s on 16 vCPUs (Intel Xeon).", "PBEsol bands with spin–orbit coupling of a bulk crystal, in VASP (2 atoms): 1,030 s on 16 vCPUs (AMD EPYC).", "PBEsol relaxation of a wire, in VASP, 2 runs (8 atoms): 112 to 144 s each on 16 vCPUs (AMD EPYC).", "r²SCAN relaxation of a wire, in VASP, 2 runs (8 atoms): 334 to 458 s each on 16 vCPUs (AMD EPYC, Intel Xeon).", "r²SCAN single point of a wire, in VASP, 5 runs (8 atoms): 175 to 389 s each on 16 vCPUs (AMD EPYC, Intel Xeon).", "r²SCAN bands of a wire, in VASP (8 atoms): 1,400 s on 16 vCPUs (AMD EPYC).", "r²SCAN single point of a bulk crystal, in VASP (2 atoms): 168 s on 16 vCPUs (AMD EPYC).", "PBEsol bands of a wire, in VASP (8 atoms): 574 s on 16 vCPUs (AMD EPYC).", "PBEsol single point of a wire, in VASP (8 atoms): 88 s on 16 vCPUs (AMD EPYC).", "PBEsol single point of a bulk crystal, in VASP (2 atoms): 66 s on 16 vCPUs (AMD EPYC).", "RPBE bands of a wire, in VASP (8 atoms): 482 s on 16 vCPUs (AMD EPYC).", "RPBE single point of a wire, in VASP (8 atoms): 104 s on 16 vCPUs (AMD EPYC).", "RPBE single point of a bulk crystal, in VASP (2 atoms): 112 s on 16 vCPUs (AMD EPYC)."]}